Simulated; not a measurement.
{"formula": "CePdGa6", "space_group": "P4/mmm", "property": "a calculation that gave no result", "of": {"calculation": "magnetocrystalline anisotropy", "settings": {"functional": "r2SCAN", "self-consistent": false}}, "method": {"name": "magnetocrystalline anisotropy, for the crystal as relaxed in r²SCAN", "program": "dft"}, "notes": ["The remaining notes are on the crystal's structure and ground state.", "r²SCAN leaves the 4f electron of trivalent Ce at the Fermi level, which can make an insulator a metal. A partly filled 4f shell has several states in r²SCAN, and a calculation can end in one that is up to 0.1 eV per atom above the lowest.", "r²SCAN can give a metal moments that are too large, or that the real one lacks, and can choose the wrong order."], "caution": "The crystal's structure or ground state is in some doubt; see the notes after the results.", "structure": {"cell": {"a": 4.363, "c": 7.866}, "sites": [["Ce", "1a", 0, 0, 0], ["Pd", "1b", 0, 0, 0.5], ["Ga", "2h", 0.5, 0.5, 0.1522], ["Ga", "4i", 0, 0.5, 0.3282]], "relaxed_in": "r²SCAN", "starting_structure": "a calculated one from the Materials Project"}, "ground_state": {"method": "r²SCAN", "program": "dft", "energy_above_hull_meV_per_atom": 0, "magnetic_order": "ferromagnetic", "kind_of_order_is_decided_in_this_method": false}, "notes_on_the_results": {"notes": ["The anisotropy is not settled, since the spins' response to spin–orbit coupling could not be solved.", "The remaining notes are on the crystal's structure and ground state.", "The magnetic order is undecided, since the lowest states are too close to rank with confidence.", "A distortion to a lower symmetry strains the crystal by up to 0.5%, which is averaged out in the structure that is given."]}, "run_times": {"this_calculation": ["r²SCAN single point with force-theorem magnetic anisotropy, stopped by an error (16 atoms, 150 k-points, spin-polarised): 87 s on 16 vCPUs (AMD EPYC)."]}}